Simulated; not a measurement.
{"formula": "Y4ScRu5", "space_group": "P4/mmm", "property": "plasma frequency and Fermi velocity", "method": {"name": "r²SCAN", "program": "The DFT code and BoltzTraP2 26.3.1", "known_error": "In our tests on 28 metals, its plasma frequencies missed the measured ones by 13% in the median and were mostly too high, most of all in the magnets Fe and FeSn, at 1.7 and 2.6 times the measured."}, "notes": ["BoltzTraP2 interpolated the bands from 1810 irreducible k-points. The sums over the Fermi surface are at 300 K, without spin–orbit coupling. The plasma frequency is Drude's, unscreened. All electrons are taken to have one mean free path λ, which isn't calculated. Correlations that make electrons heavier are left out."], "structure": {"cell": {"a": 3.35, "c": 16.801}, "sites": [["Y", "2g", 0, 0, 0.1944], ["Y", "2g", 0, 0, 0.3981], ["Sc", "1a", 0, 0, 0], ["Ru", "1d", 0.5, 0.5, 0.5], ["Ru", "2h", 0.5, 0.5, 0.091], ["Ru", "2h", 0.5, 0.5, 0.2961]], "relaxed_in": "r²SCAN", "starting_structure": "a calculated one from the Alexandria database"}, "values": {"plasma_frequency_eV": 6.36, "rms_fermi_velocity_1e5_m_per_s": 6.7, "resistivity_times_mean_free_path_1e-16_ohm_m2": 8.73, "lowest_plasma_frequency_eV": 5.83, "highest_plasma_frequency_eV": 6.6, "resistivity_times_mean_free_path_along_best_axis_1e-16_ohm_m2": 8.11, "resistivity_times_mean_free_path_along_worst_axis_1e-16_ohm_m2": 10.3}, "ground_state": {"method": "r²SCAN", "program": "dft", "energy_above_hull_meV_per_atom": 46, "magnetic_order": "none"}, "notes_on_the_results": {"notes": ["The plasma frequency is 6.60 eV in the ab plane and 5.83 along c, with a root mean square of 6.36. On their own k-mesh, these sums have 0.65 states per eV and atom at the Fermi level.", "The resistivity times λ is 8.11 × 10⁻¹⁶ Ω m² in the ab plane and 10.3 along c, with a harmonic mean of 8.73."]}, "run_times": {"this_property": ["r²SCAN single point with band energies (10 atoms, 288 k-points, bands at 56 k-points): 15 s on 4 vCPUs (AMD EPYC).", "r²SCAN single point with band energies, 9 runs (10 atoms, 288 k-points): from 10 s (bands at 128 k-points) to 30 s (bands at 905 k-points) on 16 vCPUs (AMD EPYC), summing to 3.0 min.", "BoltzTraP2, band interpolation and Boltzmann transport, 5 runs (10 atoms, 11 bands): from 15 s (56 irreducible k-points) to 49 s (1,810 irreducible k-points) on 4 vCPUs (AMD EPYC), summing to 1.9 min.", "Together these used 57 vCPU-minutes."]}}